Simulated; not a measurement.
{"formula": "Mn2FePt5", "space_group": "Cmmm", "property": "Bader charges", "method": {"name": "r²SCAN, with Bader's analysis of the density", "program": "our DFT code", "known_error": "In our tests on over 100 crystals, our DFT code's and VASP's mean charges of an element differed by 0.01 e in the median, and by about 0.3 e at most, in perchlorates, where our DFT code's match a calculation with all the electrons."}, "notes": ["Sites are numbered by element in the order of the structure's list, and are given only where an element's atoms differ by 0.05 e or more.", "A Bader charge is not an oxidation state: in a salt it's usually smaller, and in an alloy it also counts how the atoms share the space.", "Our own script averages the atoms' charges, and gives any maximum of the density on a bond between two like atoms of a non-metal or metalloid to those atoms.", "Electrons between the atoms, as in an electride, count as an atom's unless the density has a maximum there.", "The values leave out spin–orbit coupling.", "The remaining notes are on the crystal's structure and ground state.", "r²SCAN puts the magnetic metals Cr, Fe and Co too low in energy beside many of their compounds, so one that has been made can seem unstable, most of all where that element is among its competing phases.", "r²SCAN can give a metal moments that are too large, or that the real one lacks, and can choose the wrong order."], "structure": {"cell": {"a": 7.552, "b": 7.927, "c": 3.928}, "sites": [["Mn", "4i", 0, 0.2364, 0], ["Fe", "2c", 0.5, 0, 0.5], ["Pt", "2d", 0, 0, 0.5], ["Pt", "4f", 0.25, 0.25, 0.5], ["Pt", "4g", 0.272, 0, 0]], "relaxed_in": "r²SCAN", "starting_structure": "a calculated one from the Open Quantum Materials Database"}, "values": {"mean_charges_e": {"Mn": 1.07, "Fe": 0.86, "Pt": -0.6}, "charges_of_unlike_sites_e": {"Pt1": -0.46, "Pt2": -0.62, "Pt3": -0.65}, "mean_basin_volumes_Å3": {"Mn": 9.8, "Fe": 10.2, "Pt": 17.6}}, "ground_state": {"method": "r²SCAN", "program": "our DFT code", "energy_above_hull_meV_per_atom": 12, "magnetic_order": "ferrimagnetic"}, "run_times": {"this_property": ["Our DFT code, r²SCAN single point with Bader charges (8 atoms, 792 k-points, spin-polarised): 41 s on 16 vCPUs (AMD EPYC)."]}}